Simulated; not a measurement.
{"formula": "K2CuCoF6", "space_group": "P4/mmm", "property": "relaxed structure and formation energy", "method": {"name": "r²SCAN+U (U = 2.3 eV on Co)", "program": "dft", "known_error": "On oxides and halides with a U in our tests, it missed measured formation enthalpies by 0.03 eV per atom and volumes by 1% on average. Its competing phases and elements may have used any of our builds. Put on one zero, their energies agreed within 0.13 meV per atom in nine of ten, but about one magnetic run in fifty ended in another state."}, "notes": ["A learned potential took the relaxation's first steps, and DFT finished it. No distortion of lower symmetry was looked for, except any that an order of spins or orbitals brings, so the crystal may be unstable against one.", "The hull is built from a list of measured and predicted phases of these elements, in the same method. Most of those were relaxed by a learned potential and then loosely by DFT, which in a few left the potential's cell as it was.", "The energies of the metals with a U, and of O₂, F₂ and Cl₂, each have a shift that is fitted to measured formation enthalpies.", "In our tests on fluorides of Cr and Co, the method favoured the metal's higher valence by about 0.2 eV per metal atom, which bears on the energy above the hull.", "The states at the Fermi level are averaged over about 0.1 eV.", "A label such as F1 counts that element's sites, in the structure's order.", "The formation energy is relative to bcc K, fcc Cu, Co's fitted energy and F₂'s fitted energy.", "Our list of phases has no other structure of this formula, so none was compared.", "r²SCAN+U can choose the wrong magnetic order, or give one to a crystal that really has none."], "caution": "Some of these results are doubtful; see the notes after them.", "structure": {"cell": {"a": 4.064, "c": 7.978}, "sites": [["K", "2g", 0, 0, 0.2439], ["Cu", "1c", 0.5, 0.5, 0], ["Co", "1d", 0.5, 0.5, 0.5], ["F", "2e", 0, 0.5, 0.5], ["F", "2f", 0, 0.5, 0], ["F", "2h", 0.5, 0.5, 0.2457]], "relaxed_in": "r²SCAN+U (U = 2.3 eV on Co)", "before_relaxation": {"source": "a calculated one, made by putting other elements into a structure from the Materials Project or the Crystallography Open Database and relaxing it with the learned potential PET-OMat", "space_group": "P4/mmm", "cell": {"a": 4.105, "c": 8.199}, "sites": [["K", "2g", 0, 0, 0.2451], ["Cu", "1c", 0.5, 0.5, 0], ["Co", "1d", 0.5, 0.5, 0.5], ["F", "2e", 0, 0.5, 0.5], ["F", "2f", 0, 0.5, 0], ["F", "2h", 0.5, 0.5, 0.2497]]}}, "values": {"formation_energy_eV_per_atom": -2.533, "energy_above_hull_meV_per_atom": 15, "band_gap_eV": 0.0, "states_at_fermi_level_per_eV_per_atom": 0.1, "unenhanced_sommerfeld_coefficient_mJ_per_K2_per_mol_of_atoms": 0.24, "density_g_per_cm3": 3.96, "volume_Å3_per_atom": 13.18, "magnetic_order": "ferrimagnetic", "kind_of_order_is_decided_in_this_method": true, "net_moment_μB_per_formula_unit": 2.0, "dimensions_of_bonding": 3, "is_polar": false, "nearest_neighbours_Å": {"Cu–F": 1.96, "Co–F": 2.03, "K–F": 2.81}, "neighbours": {"K": "12 F (4 at 2.81, 4 at 2.87 and 4 at 2.88 Å) [KF₁₂ cuboctahedron]", "Cu": "6 F (2 at 1.96 and 4 at 2.03 Å) [CuF₆ octahedron]", "Co": "6 F at 2.03 Å [CoF₆ octahedron]", "F1": "2 Co at 2.03 Å (180° apart) and 4 K at 2.88 Å", "F2": "2 Cu at 2.03 Å (180° apart) and 4 K at 2.81 Å", "F3": "1 Cu at 1.96 Å, 1 Co at 2.03 Å (Cu–F–Co 180°) and 4 K at 2.87 Å"}, "shortest_distances_of_other_pairs_Å": {"K–Cu": 3.47, "K–Co": 3.53, "K–K": 3.89, "Cu–Co": 3.99}, "lowest_mixture_of_other_formulas": [{"formula": "KCoF3", "space_group": "Pm-3m", "share_of_atoms": 0.5, "formation_energy_eV_per_atom": -2.694, "structure_is_from": "the Materials Project"}, {"formula": "KCuF3", "space_group": "I4/mcm", "share_of_atoms": 0.5, "formation_energy_eV_per_atom": -2.403, "structure_is_from": "the Materials Project"}], "energy_above_that_mixture_meV_per_atom": 15}, "notes_on_the_results": {"notes": ["Through its 6 F, Cu shares corners with 4 Cu (Cu–F–Cu 180°) and 2 Co. Through its 6 F, Co shares corners with 2 Cu and 4 Co (Co–F–Co 180°). That count leaves out K.", "Occupations of the d shells' natural orbitals, out of 1 for each spin, with U = 2.3 eV on Co: Co, majority 1.00 × 4, 0.98 and minority 1.00 × 2, 0.09, 0.08, 0.03.", "The electrons with a U may settle in several states, and this is the lowest that a search found in this cell. The orbitals with a U have less symmetry than the starting structure, and the atoms were free to follow.", "Its electrons could fill whole bands, but these overlap the next by at least 1.00 eV.", "The crystal comes out as a metal with its U, which suits insulators: a U favours moments, and an order of charges or orbitals that would open a gap can be missed."]}, "run_times": {"relaxation_and_ground_state": ["r²SCAN+U single point, 2 runs (10 atoms, 64 k-points, spin-polarised): 18 s each on 4 vCPUs (AMD EPYC).", "r²SCAN+U search for the lowest filling of the orbitals, 3 runs (10 atoms, 18 k-points, spin-polarised, light settings): 8 to 77 s each on 4 vCPUs (AMD EPYC), summing to 2.5 min.", "r²SCAN+U single point, 12 runs (10 atoms): from 7 s (48 k-points, spin-polarised, light settings) to 24 s (64 k-points, spin-polarised) on 4 vCPUs, summing to 3.4 min.", "r²SCAN+U single point, 7 runs (20 atoms, 72 k-points, spin-polarised, light settings): 8 to 32 s each on 16 vCPUs, summing to 1.8 min.", "r²SCAN+U relaxation, 6 runs (10 atoms, spin-polarised): from 18 s (300 k-points, 4 steps) to 38 s (648 k-points, 5 steps) on 16 vCPUs (AMD EPYC), summing to 2.6 min.", "r²SCAN+U single point with band energies, 2 runs (10 atoms, 648 k-points, spin-polarised): 17 s (bands at 15 k-points) and 30 s (bands at 418 k-points) on 16 vCPUs (AMD EPYC).", "Together these used 1.8 vCPU-hours."]}}